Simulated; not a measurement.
{"film": "amorphous Ga₂O₃", "defect": "one added H", "method": "Plane-wave PAW DFT in VASP 6.6.1, with the potentials In_d, Ga_d_GW, Zn, O and H, at 450 eV, in a periodic amorphous cell of about 72 metal atoms, made self-consistent at the one k-point (¼, ¼, ¼). Each run begins with a rough one in PBEsol, which in a charged cell gives a BRMIX warning, as it starts from neutral atoms. Every run is a single point at a structure that r²SCAN relaxed in our DFT code, in a cell that a learned potential had quenched. A defect's structure is a minimum from a search about one site. It needn't be the lowest there, nor its charge the stable one. The cell has one defect for about 100 O, and a uniform background cancels any charge. Its O are matched to the perfect film's by the least movement, which also names any vacant site, and a distance from the defect is from the nearest of that site and its H. r²SCAN and LAK are meta-GGAs, and HSE06 is a screened hybrid. A quadrupole coupling, as NMR sees it, is C_Q = eQV_zz/h, where V_zz is the largest principal value in size of the electric field gradient at the nucleus, with the atoms at rest and no spin. η is that tensor's asymmetry, from 0 to 1, and near 1 the sign of C_Q means little. Q is 2.85783 for ²H, −25.58 for ¹⁷O, 772 for ¹¹⁵In, 107 for ⁷¹Ga and 122 for ⁶⁷Zn, in mb (Pyykkö, Mol. Phys. 116, 1328, 2018), the last good to 8%. The cores are frozen, so their polarisation is left out. The atoms described are any H, any hydroxyl's O, the nearest metal to any H on metal and, where electrons are trapped, the nearby metal or pair of metals whose spheres gain most s electrons in r²SCAN. Beside an H, those must also match the metals that hold the electrons in our DFT code. If that leaves no O or no metal, the most changed one is added, which is that within 4 Å whose 1s level the defect moves most, up or down. In, Ga and Zn count as bonded to O within 2.65, 2.35 and 2.5 Å, and to H within 2.45, 2.2 and 2.25, and H to O within 1.3. Sites with no such form, which can be most of them, give no value. Two sites that lead to one form count once, and a quantity is over those that have it in all its methods.", "film's_making": "The film is modelled by 8 cubic, periodic and stoichiometric cells of 180 atoms, with no surface and no hydrogen of their own. A learned potential cooled each from a melt, at 10 K/ps from 1,900 to 700 K, at no pressure. r²SCAN relaxed the cells to zero pressure, though a cube keeps a shear stress of about 1 GPa, and aged them: it put a vacancy (neutral, and +2) or a proton at each O, or a hydride beside each metal atom, relaxed, undid that and relaxed again, and kept any form that was over 0.04 eV lower with no O–O or metal–metal bond. A wider search can still find lower ones. A sputtered or ALD film isn't made so, and its structure may differ.", "known_errors": "Against PySCF's r²SCAN with all electrons in 11 small molecules, the gradients at In, Ga and Zn were on average 10 to 12% too small with the usual potentials, and 2 to 4% with semicore ones, which free the next s and p shells. With either they were about 4% too small at O, and 3% too large at H. In four cells of amorphous InGaZnO₄, semicore potentials raised In's by 10%, Ga's by 9% and Zn's by 4%. No value here is corrected for that. In five defects' cells with the usual potentials, a cutoff of 600 eV or four k-points moved an element's in r²SCAN by under 1% on average. No larger cell was tried, and no second code has repeated a film.", "lab_check": "Against seven measured couplings of Zn, Ga and O in crystalline oxides and hydroxides, r²SCAN's median miss was 20%, which misses our bar of 15%, LAK's 20% and HSE06's 18%. r²SCAN's were 20 to 26% too small at three Ga, 43% at the one Zn, and up to 17% too large at three O. With semicore potentials, which we tried afterwards, its median miss was 18%. We found none at In or H, or in a film.", "summary_of": "Quadrupole couplings", "density_g/cm³": 5.26, "cells": 8, "the size of ²H's C_Q at a hydroxyl's H at charge +1, in MHz": {"values": 31, "how_many_of_those_are_of_a_form_that": {"leaves a lasting rearrangement of the film": 8, "lies over another that a wider search found at its site": 2}, "mean": {"r²SCAN": 0.24, "LAK": 0.239, "HSE06": 0.241}, "standard_deviation": {"r²SCAN": 0.045, "LAK": 0.046, "HSE06": 0.045}, "least": {"r²SCAN": 0.142, "LAK": 0.137, "HSE06": 0.142}, "most": {"r²SCAN": 0.293, "LAK": 0.294, "HSE06": 0.295}, "mean_by_the_atom's_neighbours,_or_for_a_hydroxyl's_H_by_its_O's": {"Ga2 (26 values)": {"r²SCAN": 0.242, "LAK": 0.241, "HSE06": 0.243}, "Ga3 (5 values)": {"r²SCAN": 0.229, "LAK": 0.228, "HSE06": 0.231}}}, "the size of ²H's C_Q at a hydroxyl's H at charge −1 (with two electrons trapped on metals), in MHz": {"values": 34, "how_many_of_those_are_of_a_form_that": {"is of a sort that in HSE06 is almost never as stable as charge +1, except in Ga-rich films with no In": 34, "leaves a lasting rearrangement of the film": 21, "lies over another that a wider search found at its site": 8, "is shallow in r²SCAN, and may ionise in a larger cell": 1}, "mean": {"r²SCAN": 0.235, "LAK": 0.234, "HSE06": 0.236}, "standard_deviation": {"r²SCAN": 0.048, "LAK": 0.05, "HSE06": 0.049}, "most": {"r²SCAN": 0.307, "LAK": 0.308, "HSE06": 0.308}, "mean_by_the_atom's_neighbours,_or_for_a_hydroxyl's_H_by_its_O's": {"Ga2 (29 values)": {"r²SCAN": 0.235, "LAK": 0.234, "HSE06": 0.236}, "Ga3 (3 values)": {"r²SCAN": 0.215, "LAK": 0.212, "HSE06": 0.215}}}, "the size of ²H's C_Q at an H on metal at charge −1, in MHz": {"values": 33, "how_many_of_those_are_of_a_form_that": {"is of a sort that usually isn't the lowest at this charge": 33, "relaxes to another structure in HSE06": 1, "leaves a lasting rearrangement of the film": 9, "lies over another that a wider search found at its site": 1}, "mean": {"r²SCAN": 0.076, "LAK": 0.08, "HSE06": 0.077}, "standard_deviation": {"r²SCAN": 0.015, "LAK": 0.016, "HSE06": 0.016}, "least": {"r²SCAN": 0.042, "LAK": 0.044, "HSE06": 0.043}, "most": {"r²SCAN": 0.105, "LAK": 0.109, "HSE06": 0.109}, "mean_by_the_atom's_neighbours,_or_for_a_hydroxyl's_H_by_its_O's": {"Ga (17 values)": {"r²SCAN": 0.08, "LAK": 0.084, "HSE06": 0.081}, "Ga2 (16 values)": {"r²SCAN": 0.072, "LAK": 0.075, "HSE06": 0.074}}}, "the size of ¹⁷O's C_Q at a hydroxyl's O at charge +1, in MHz": {"values": 31, "how_many_of_those_are_of_a_form_that": {"leaves a lasting rearrangement of the film": 8, "lies over another that a wider search found at its site": 2}, "mean": {"r²SCAN": 6.22, "LAK": 6.24, "HSE06": 6.3}, "standard_deviation": {"r²SCAN": 1.07, "LAK": 0.97, "HSE06": 1.09}, "least": {"r²SCAN": 3.11, "LAK": 3.43, "HSE06": 3.15}, "most": {"r²SCAN": 8.16, "LAK": 8.03, "HSE06": 8.21}, "mean_by_the_atom's_neighbours,_or_for_a_hydroxyl's_H_by_its_O's": {"Ga2 (26 values)": {"r²SCAN": 6.52, "LAK": 6.48, "HSE06": 6.61}, "Ga3 (5 values)": {"r²SCAN": 4.69, "LAK": 5.0, "HSE06": 4.69}}}, "the size of ¹⁷O's C_Q at a hydroxyl's O at charge −1 (with two electrons trapped on metals), in MHz": {"values": 34, "how_many_of_those_are_of_a_form_that": {"is of a sort that in HSE06 is almost never as stable as charge +1, except in Ga-rich films with no In": 34, "leaves a lasting rearrangement of the film": 21, "lies over another that a wider search found at its site": 8, "is shallow in r²SCAN, and may ionise in a larger cell": 1}, "mean": {"r²SCAN": 6.31, "LAK": 6.31, "HSE06": 6.39}, "standard_deviation": {"r²SCAN": 1.13, "LAK": 1.08, "HSE06": 1.14}, "least": {"HSE06": 3.87}, "most": {"r²SCAN": 8.02, "LAK": 7.88, "HSE06": 8.07}, "mean_by_the_atom's_neighbours,_or_for_a_hydroxyl's_H_by_its_O's": {"Ga2 (29 values)": {"r²SCAN": 6.42, "LAK": 6.4, "HSE06": 6.51}, "Ga3 (3 values)": {"r²SCAN": 4.9, "LAK": 5.12, "HSE06": 4.93}}}, "the size of ¹⁷O's C_Q at the most changed O within 4 Å at charge −1, in MHz": {"values": 33, "how_many_of_those_are_of_a_form_that": {"is of a sort that usually isn't the lowest at this charge": 33, "relaxes to another structure in HSE06": 1, "leaves a lasting rearrangement of the film": 9, "lies over another that a wider search found at its site": 1}, "mean": {"r²SCAN": 4.69, "LAK": 4.41, "HSE06": 4.85}, "standard_deviation": {"r²SCAN": 1.06, "LAK": 0.99, "HSE06": 1.08}, "least": {"r²SCAN": 2.13, "LAK": 2.02, "HSE06": 2.23}, "most": {"r²SCAN": 6.43, "LAK": 6.1, "HSE06": 6.61}}, "the size of ⁷¹Ga's C_Q at a metal with a share of the trapped electrons at charge −1 (with two electrons trapped on metals), in MHz": {"values": 60, "how_many_of_those_are_of_a_form_that": {"is of a sort that in HSE06 is almost never as stable as charge +1, except in Ga-rich films with no In": 60, "leaves a lasting rearrangement of the film": 39, "lies over another that a wider search found at its site": 11, "is shallow in r²SCAN, and may ionise in a larger cell": 1}, "mean": {"r²SCAN": 25.4, "LAK": 26.7, "HSE06": 26.5}, "standard_deviation": {"r²SCAN": 6.4, "LAK": 6.4, "HSE06": 6.5}, "least": {"r²SCAN": 9.9, "LAK": 10.1, "HSE06": 9.9}, "most": {"r²SCAN": 46.9, "LAK": 47.6, "HSE06": 47.7}, "mean_by_the_atom's_neighbours,_or_for_a_hydroxyl's_H_by_its_O's": {"3 O (45 values)": {"r²SCAN": 25.7, "LAK": 26.9, "HSE06": 26.7}, "4 O (14 values)": {"r²SCAN": 23.1, "LAK": 24.4, "HSE06": 24.1}}}, "the size of ⁷¹Ga's C_Q at the most changed metal within 4 Å at charge +1, in MHz": {"values": 31, "how_many_of_those_are_of_a_form_that": {"leaves a lasting rearrangement of the film": 8, "lies over another that a wider search found at its site": 2}, "mean": {"r²SCAN": 17.6, "LAK": 17.8, "HSE06": 18.3}, "standard_deviation": {"r²SCAN": 7.2, "LAK": 7.2, "HSE06": 7.4}, "least": {"r²SCAN": 5.8, "LAK": 5.9, "HSE06": 6.0}, "most": {"r²SCAN": 32.3, "LAK": 32.3, "HSE06": 33.3}, "mean_by_the_atom's_neighbours,_or_for_a_hydroxyl's_H_by_its_O's": {"4 O (14 values)": {"r²SCAN": 21.1, "LAK": 21.2, "HSE06": 21.8}, "5 O (14 values)": {"r²SCAN": 15.8, "LAK": 15.9, "HSE06": 16.3}, "6 O (3 values)": {"r²SCAN": 10.5, "LAK": 10.7, "HSE06": 10.9}}}, "the size of ⁷¹Ga's C_Q at the nearest metal to an H on metal at charge −1, in MHz": {"values": 33, "how_many_of_those_are_of_a_form_that": {"is of a sort that usually isn't the lowest at this charge": 33, "relaxes to another structure in HSE06": 1, "leaves a lasting rearrangement of the film": 9, "lies over another that a wider search found at its site": 1}, "mean": {"r²SCAN": 24.6, "LAK": 24.6, "HSE06": 25.2}, "standard_deviation": {"r²SCAN": 9.5, "LAK": 9.6, "HSE06": 9.8}, "least": {"r²SCAN": 6.5, "LAK": 6.8, "HSE06": 6.7}, "most": {"r²SCAN": 46.3, "LAK": 46.3, "HSE06": 47.4}, "mean_by_the_atom's_neighbours,_or_for_a_hydroxyl's_H_by_its_O's": {"3 O and 1 H (18 values)": {"r²SCAN": 24.5, "LAK": 24.4, "HSE06": 25.0}, "4 O and 1 H (12 values)": {"r²SCAN": 25.4, "LAK": 25.5, "HSE06": 26.0}, "5 O and 1 H (3 values)": {"r²SCAN": 22.3, "LAK": 22.7, "HSE06": 23.0}}}}